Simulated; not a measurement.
{"series": "A free film of polar orthorhombic (Pca2₁) Hf0.5Zr0.5O2 with (011) faces, at its crystal's own lattice, bare", "what_changes": "the thickness", "about": "These values are gathered from the members' own records, and the series may have further members that aren't given here. A pair of members is compared in the methods that have both. The methods disagree on it if two put it in opposite orders, each by more than any stated margin, and it's otherwise too close to tell if one is within that margin. Signs are counted likewise. A percentage is null where the mean size is within the margin. Agreement between methods doesn't show that they're right.", "quantities": [{"quantity": "the film's energy over the compound's usual crystal, in meV per cation", "methods_and_checks": ["Single points, in VASP unless another code is named, on r²SCAN+rVV10 structures that the learned potential PET-MAD searched, at 0 K with static nuclei. One-shot HSE06 is HSE06's energy and levels on r²SCAN+rVV10's orbitals, without self-consistency. r²SCAN+rVV10's bare surface energies, as means over Wulff shapes, against 17 measured on oxides, nearly all by calorimetry on powders: 28% off on average (our mark is 25%), and 7 are too large in size; the changes between them are 79% off (mark 50%), and 37 of 49 go the right way. This missed our marks. The measurements disagree too: monoclinic ZrO2 has 3.45 J/m² by its heat of solution (Radha et al., 2009), and 1.93 by that of adsorbing water (Drazin and Castro, 2015). r²SCAN+rVV10's shifts of the outer atoms, against 18 from diffraction on TiO2, Al2O3, MgO and ZnO: 64% off on average (our mark is 40%), and 12 are too large in size; 16 of 18 have the right sign. This missed our marks. A search with twice the effort, from another seed, found a lower form, by over 0.02 J/m², in 0 of 40 bare films that keep their phase. The largest gain was 0.00 J/m², or 0% of their mean surface energy. The records give the forms so found, but a film with no such start may have missed as much."], "members": [{"member": "3 layers", "note": "It has left its phase, as it was cut.", "r²SCAN+rVV10": 1390.8, "r²SCAN": 1215.2, "PBEsol": 1144.8, "LDA": 1346.5, "one-shot HSE06": 1114.0, "HSE06": 1111.8}, {"member": "4 layers", "note": "A film that we count as having left this phase is 0.52 J/m² lower in r²SCAN+rVV10. Its faces have over 11 μC/cm² of uncancelled charge. Any faces with which it leaves its phase are passed over, so its faces needn't be those that it has at other thicknesses.", "r²SCAN+rVV10": 1222.2, "r²SCAN": 1094.6, "PBEsol": 1031.8, "LDA": 1166.2, "one-shot HSE06": 1028.6, "HSE06": 1027.4}, {"member": "5 layers", "note": "A film that we count as having left this phase is 0.07 J/m² lower in r²SCAN+rVV10. Its faces have over 11 μC/cm² of uncancelled charge.", "r²SCAN+rVV10": 983.5, "r²SCAN": 885.2, "PBEsol": 835.1, "LDA": 930.2, "one-shot HSE06": 838.9, "HSE06": 836.6}, {"member": "6 layers", "note": "A film that we count as having left this phase is 0.51 J/m² lower in r²SCAN+rVV10. Its faces have over 11 μC/cm² of uncancelled charge. Any faces with which it leaves its phase are passed over, so its faces needn't be those that it has at other thicknesses.", "r²SCAN+rVV10": 862.1, "r²SCAN": 779.6, "PBEsol": 737.8, "LDA": 823.6, "one-shot HSE06": 740.5, "HSE06": 738.7}, {"member": "7 layers", "note": "A film that we count as having left this phase is 0.13 J/m² lower in r²SCAN+rVV10. Its faces have over 11 μC/cm² of uncancelled charge. Any faces with which it leaves its phase are passed over, so its faces needn't be those that it has at other thicknesses.", "r²SCAN+rVV10": 720.3, "r²SCAN": 652.2, "PBEsol": 616.3, "LDA": 680.2, "one-shot HSE06": 619.1, "HSE06": 617.4}, {"member": "8 layers", "note": "A film that we count as having left this phase is 0.35 J/m² lower in r²SCAN+rVV10. Its faces have over 11 μC/cm² of uncancelled charge. Any faces with which it leaves its phase are passed over, so its faces needn't be those that it has at other thicknesses.", "r²SCAN+rVV10": 633.7, "r²SCAN": 574.4, "PBEsol": 538.3, "LDA": 592.5, "one-shot HSE06": 544.4, "HSE06": 543.5}, {"member": "10 layers", "note": "A film that we count as having left this phase is 0.47 J/m² lower in r²SCAN+rVV10. Its faces have over 11 μC/cm² of uncancelled charge. Any faces with which it leaves its phase are passed over, so its faces needn't be those that it has at other thicknesses.", "r²SCAN+rVV10": 557.5, "r²SCAN": 512.0, "PBEsol": 486.1, "LDA": 532.3, "one-shot HSE06": 488.8}, {"member": "12 layers", "note": "A film that we count as having left this phase is 0.46 J/m² lower in r²SCAN+rVV10. Its faces have over 11 μC/cm² of uncancelled charge. Any faces with which it leaves its phase are passed over, so its faces needn't be those that it has at other thicknesses.", "r²SCAN+rVV10": 481.7, "r²SCAN": 445.8, "PBEsol": 424.5, "LDA": 461.0, "one-shot HSE06": 427.2}, {"member": "16 layers", "note": "A film that we count as having left this phase is 0.36 J/m² lower in r²SCAN+rVV10. Its faces have over 11 μC/cm² of uncancelled charge. The gap of the film is only 0.18 eV in r²SCAN+rVV10, so electrons may have moved between its faces or into empty states. Its k-mesh is then too coarse, so its energies and the vacuum's step are unsure, and no band edge is given. A triplet of the film was tried, and didn't converge. Any faces with which it leaves its phase are passed over, so its faces needn't be those that it has at other thicknesses.", "r²SCAN+rVV10": 374.6, "r²SCAN": 351.2, "PBEsol": 335.2, "LDA": 357.3, "one-shot HSE06": 339.4}], "agreement": {"margin": 3.0, "all methods": {"on_each_member's_sign": {"agree": 9, "disagree": 0}, "on_each_pair's_order": {"agree": 36, "disagree": 0}}, "r²SCAN against r²SCAN+rVV10": {"on_each_member's_sign": {"agree": 9, "disagree": 0}, "on_each_pair's_order": {"agree": 36, "disagree": 0}, "mean_difference": -79.6, "mean_absolute_difference_as_percent_of_the_mean_size": 9.9, "mean_absolute_difference_in_changes_between_members_as_percent_of_their_mean_size": 13.7}, "PBEsol against r²SCAN+rVV10": {"on_each_member's_sign": {"agree": 9, "disagree": 0}, "on_each_pair's_order": {"agree": 36, "disagree": 0}, "mean_difference": -120.0, "mean_absolute_difference_as_percent_of_the_mean_size": 14.9, "mean_absolute_difference_in_changes_between_members_as_percent_of_their_mean_size": 19.1}, "LDA against r²SCAN+rVV10": {"on_each_member's_sign": {"agree": 9, "disagree": 0}, "on_each_pair's_order": {"agree": 36, "disagree": 0}, "mean_difference": -37.4, "mean_absolute_difference_as_percent_of_the_mean_size": 4.7, "mean_absolute_difference_in_changes_between_members_as_percent_of_their_mean_size": 4.0}, "one-shot HSE06 against r²SCAN+rVV10": {"on_each_member's_sign": {"agree": 9, "disagree": 0}, "on_each_pair's_order": {"agree": 36, "disagree": 0}, "mean_difference": -121.0, "mean_absolute_difference_as_percent_of_the_mean_size": 15.0, "mean_absolute_difference_in_changes_between_members_as_percent_of_their_mean_size": 21.3}, "HSE06 against r²SCAN+rVV10": {"on_each_member's_sign": {"agree": 6, "disagree": 0}, "on_each_pair's_order": {"agree": 15, "disagree": 0}, "mean_difference": -156.0, "mean_absolute_difference_as_percent_of_the_mean_size": 16.1, "mean_absolute_difference_in_changes_between_members_as_percent_of_their_mean_size": 23.0}}}, {"quantity": "the film's gap, in eV", "methods_and_checks": ["Single points, in VASP unless another code is named, on r²SCAN+rVV10 structures that the learned potential PET-MAD searched, at 0 K with static nuclei. One-shot HSE06 is HSE06's energy and levels on r²SCAN+rVV10's orbitals, without self-consistency. The crystals' ionisation energies in HSE06, one-shot or self-consistent, against 9 from photoemission on oxides and GaN: 7% off on average (our mark is 10%), and 3 are too large in size; the changes between them are 71% off (mark 50%), and 24 of 27 go the right way. This missed our marks. A search with twice the effort, from another seed, found a lower form, by over 0.02 J/m², in 0 of 40 bare films that keep their phase. The largest gain was 0.00 J/m², or 0% of their mean surface energy. The records give the forms so found, but a film with no such start may have missed as much. One-shot gaps are wider than self-consistent ones by 10% in TiO2, 32% in CeO2, and within 5% of them in our other compounds that had both."], "members": [{"member": "3 layers", "note": "It has left its phase, as it was cut.", "r²SCAN+rVV10": 4.09, "one-shot HSE06": 5.3, "HSE06": 5.13}, {"member": "4 layers", "note": "A film that we count as having left this phase is 0.52 J/m² lower in r²SCAN+rVV10. Its faces have over 11 μC/cm² of uncancelled charge. Any faces with which it leaves its phase are passed over, so its faces needn't be those that it has at other thicknesses.", "r²SCAN+rVV10": 4.04, "one-shot HSE06": 5.12, "HSE06": 4.95}, {"member": "5 layers", "note": "A film that we count as having left this phase is 0.07 J/m² lower in r²SCAN+rVV10. Its faces have over 11 μC/cm² of uncancelled charge.", "r²SCAN+rVV10": 3.11, "one-shot HSE06": 4.2, "HSE06": 3.96}, {"member": "6 layers", "note": "A film that we count as having left this phase is 0.51 J/m² lower in r²SCAN+rVV10. Its faces have over 11 μC/cm² of uncancelled charge. Any faces with which it leaves its phase are passed over, so its faces needn't be those that it has at other thicknesses.", "r²SCAN+rVV10": 3.37, "one-shot HSE06": 4.59, "HSE06": 4.43}, {"member": "7 layers", "note": "A film that we count as having left this phase is 0.13 J/m² lower in r²SCAN+rVV10. Its faces have over 11 μC/cm² of uncancelled charge. Any faces with which it leaves its phase are passed over, so its faces needn't be those that it has at other thicknesses.", "r²SCAN+rVV10": 2.74, "one-shot HSE06": 3.86, "HSE06": 3.59}, {"member": "8 layers", "note": "A film that we count as having left this phase is 0.35 J/m² lower in r²SCAN+rVV10. Its faces have over 11 μC/cm² of uncancelled charge. Any faces with which it leaves its phase are passed over, so its faces needn't be those that it has at other thicknesses.", "r²SCAN+rVV10": 2.88, "one-shot HSE06": 3.98, "HSE06": 3.72}, {"member": "10 layers", "note": "A film that we count as having left this phase is 0.47 J/m² lower in r²SCAN+rVV10. Its faces have over 11 μC/cm² of uncancelled charge. Any faces with which it leaves its phase are passed over, so its faces needn't be those that it has at other thicknesses.", "r²SCAN+rVV10": 2.13, "one-shot HSE06": 3.31}, {"member": "12 layers", "note": "A film that we count as having left this phase is 0.46 J/m² lower in r²SCAN+rVV10. Its faces have over 11 μC/cm² of uncancelled charge. Any faces with which it leaves its phase are passed over, so its faces needn't be those that it has at other thicknesses.", "r²SCAN+rVV10": 1.59, "one-shot HSE06": 2.77}, {"member": "16 layers", "note": "A film that we count as having left this phase is 0.36 J/m² lower in r²SCAN+rVV10. Its faces have over 11 μC/cm² of uncancelled charge. The gap of the film is only 0.18 eV in r²SCAN+rVV10, so electrons may have moved between its faces or into empty states. Its k-mesh is then too coarse, so its energies and the vacuum's step are unsure, and no band edge is given. A triplet of the film was tried, and didn't converge. Any faces with which it leaves its phase are passed over, so its faces needn't be those that it has at other thicknesses."}], "agreement": {"margin": 0.05, "all methods": {"on_each_member's_sign": {"agree": 8, "disagree": 0}, "on_each_pair's_order": {"agree": 27, "disagree": 0, "too_close_to_tell": 1}}, "one-shot HSE06 against r²SCAN+rVV10": {"on_each_member's_sign": {"agree": 8, "disagree": 0}, "on_each_pair's_order": {"agree": 27, "disagree": 0, "too_close_to_tell": 1}, "mean_difference": 1.15, "mean_absolute_difference_as_percent_of_the_mean_size": 38.3, "mean_absolute_difference_in_changes_between_members_as_percent_of_their_mean_size": 6.4}, "HSE06 against r²SCAN+rVV10": {"on_each_member's_sign": {"agree": 6, "disagree": 0}, "on_each_pair's_order": {"agree": 14, "disagree": 0, "too_close_to_tell": 1}, "mean_difference": 0.925, "mean_absolute_difference_as_percent_of_the_mean_size": 27.4, "mean_absolute_difference_in_changes_between_members_as_percent_of_their_mean_size": 16.5}}}, {"quantity": "the vacuum's level beside the polarisation's negative face, over that beside its positive one, in eV", "methods_and_checks": ["Single points, in VASP unless another code is named, on r²SCAN+rVV10 structures that the learned potential PET-MAD searched, at 0 K with static nuclei. One-shot HSE06 is HSE06's energy and levels on r²SCAN+rVV10's orbitals, without self-consistency. It hasn't been checked against measurements. A search with twice the effort, from another seed, found a lower form, by over 0.02 J/m², in 0 of 40 bare films that keep their phase. The largest gain was 0.00 J/m², or 0% of their mean surface energy. The records give the forms so found, but a film with no such start may have missed as much."], "members": [{"member": "3 layers", "note": "It has left its phase, as it was cut.", "r²SCAN+rVV10": 1.42, "r²SCAN": 1.42, "PBEsol": 1.31, "LDA": 1.31}, {"member": "4 layers", "note": "A film that we count as having left this phase is 0.52 J/m² lower in r²SCAN+rVV10. Its faces have over 11 μC/cm² of uncancelled charge. Any faces with which it leaves its phase are passed over, so its faces needn't be those that it has at other thicknesses.", "r²SCAN+rVV10": 0.5, "r²SCAN": 0.5, "PBEsol": 0.45, "LDA": 0.45}, {"member": "5 layers", "note": "A film that we count as having left this phase is 0.07 J/m² lower in r²SCAN+rVV10. Its faces have over 11 μC/cm² of uncancelled charge.", "r²SCAN+rVV10": 1.42, "r²SCAN": 1.42, "PBEsol": 1.3, "LDA": 1.3}, {"member": "6 layers", "note": "A film that we count as having left this phase is 0.51 J/m² lower in r²SCAN+rVV10. Its faces have over 11 μC/cm² of uncancelled charge. Any faces with which it leaves its phase are passed over, so its faces needn't be those that it has at other thicknesses.", "r²SCAN+rVV10": 0.68, "r²SCAN": 0.68, "PBEsol": 0.62, "LDA": 0.62}, {"member": "7 layers", "note": "A film that we count as having left this phase is 0.13 J/m² lower in r²SCAN+rVV10. Its faces have over 11 μC/cm² of uncancelled charge. Any faces with which it leaves its phase are passed over, so its faces needn't be those that it has at other thicknesses.", "r²SCAN+rVV10": 1.82, "r²SCAN": 1.82, "PBEsol": 1.66, "LDA": 1.66}, {"member": "8 layers", "note": "A film that we count as having left this phase is 0.35 J/m² lower in r²SCAN+rVV10. Its faces have over 11 μC/cm² of uncancelled charge. Any faces with which it leaves its phase are passed over, so its faces needn't be those that it has at other thicknesses.", "r²SCAN+rVV10": 1.74, "r²SCAN": 1.74, "PBEsol": 1.59, "LDA": 1.57}, {"member": "10 layers", "note": "A film that we count as having left this phase is 0.47 J/m² lower in r²SCAN+rVV10. Its faces have over 11 μC/cm² of uncancelled charge. Any faces with which it leaves its phase are passed over, so its faces needn't be those that it has at other thicknesses.", "r²SCAN+rVV10": 2.46, "r²SCAN": 2.46, "PBEsol": 2.22, "LDA": 2.22}, {"member": "12 layers", "note": "A film that we count as having left this phase is 0.46 J/m² lower in r²SCAN+rVV10. Its faces have over 11 μC/cm² of uncancelled charge. Any faces with which it leaves its phase are passed over, so its faces needn't be those that it has at other thicknesses.", "r²SCAN+rVV10": 2.99, "r²SCAN": 2.99, "PBEsol": 2.69, "LDA": 2.7}, {"member": "16 layers", "note": "A film that we count as having left this phase is 0.36 J/m² lower in r²SCAN+rVV10. Its faces have over 11 μC/cm² of uncancelled charge. The gap of the film is only 0.18 eV in r²SCAN+rVV10, so electrons may have moved between its faces or into empty states. Its k-mesh is then too coarse, so its energies and the vacuum's step are unsure, and no band edge is given. A triplet of the film was tried, and didn't converge. Any faces with which it leaves its phase are passed over, so its faces needn't be those that it has at other thicknesses.", "r²SCAN+rVV10": 4.38, "r²SCAN": 4.38, "PBEsol": 3.96, "LDA": 3.94}], "agreement": {"margin": 0.05, "all methods": {"on_each_member's_sign": {"agree": 9, "disagree": 0}, "on_each_pair's_order": {"agree": 35, "disagree": 0, "too_close_to_tell": 1}}, "r²SCAN against r²SCAN+rVV10": {"on_each_member's_sign": {"agree": 9, "disagree": 0}, "on_each_pair's_order": {"agree": 35, "disagree": 0, "too_close_to_tell": 1}, "mean_difference": 0.0, "mean_absolute_difference_as_percent_of_the_mean_size": 0.0, "mean_absolute_difference_in_changes_between_members_as_percent_of_their_mean_size": 0.0}, "PBEsol against r²SCAN+rVV10": {"on_each_member's_sign": {"agree": 9, "disagree": 0}, "on_each_pair's_order": {"agree": 35, "disagree": 0, "too_close_to_tell": 1}, "mean_difference": -0.179, "mean_absolute_difference_as_percent_of_the_mean_size": 9.2, "mean_absolute_difference_in_changes_between_members_as_percent_of_their_mean_size": 10.0}, "LDA against r²SCAN+rVV10": {"on_each_member's_sign": {"agree": 9, "disagree": 0}, "on_each_pair's_order": {"agree": 35, "disagree": 0, "too_close_to_tell": 1}, "mean_difference": -0.182, "mean_absolute_difference_as_percent_of_the_mean_size": 9.4, "mean_absolute_difference_in_changes_between_members_as_percent_of_their_mean_size": 10.3}}}, {"quantity": "the polar shift in the film's middle, as a percentage of the crystal's", "methods_and_checks": ["Single points, in VASP unless another code is named, on r²SCAN+rVV10 structures that the learned potential PET-MAD searched, at 0 K with static nuclei. One-shot HSE06 is HSE06's energy and levels on r²SCAN+rVV10's orbitals, without self-consistency. It hasn't been checked against measurements. A search with twice the effort, from another seed, found a lower form, by over 0.02 J/m², in 0 of 40 bare films that keep their phase. The largest gain was 0.00 J/m², or 0% of their mean surface energy. The records give the forms so found, but a film with no such start may have missed as much."], "members": [{"member": "3 layers", "note": "It has left its phase, as it was cut."}, {"member": "4 layers", "note": "A film that we count as having left this phase is 0.52 J/m² lower in r²SCAN+rVV10. Its faces have over 11 μC/cm² of uncancelled charge. Any faces with which it leaves its phase are passed over, so its faces needn't be those that it has at other thicknesses.", "r²SCAN+rVV10": 47.0}, {"member": "5 layers", "note": "A film that we count as having left this phase is 0.07 J/m² lower in r²SCAN+rVV10. Its faces have over 11 μC/cm² of uncancelled charge.", "r²SCAN+rVV10": 80.0}, {"member": "6 layers", "note": "A film that we count as having left this phase is 0.51 J/m² lower in r²SCAN+rVV10. Its faces have over 11 μC/cm² of uncancelled charge. Any faces with which it leaves its phase are passed over, so its faces needn't be those that it has at other thicknesses.", "r²SCAN+rVV10": 72.0}, {"member": "7 layers", "note": "A film that we count as having left this phase is 0.13 J/m² lower in r²SCAN+rVV10. Its faces have over 11 μC/cm² of uncancelled charge. Any faces with which it leaves its phase are passed over, so its faces needn't be those that it has at other thicknesses.", "r²SCAN+rVV10": 64.0}, {"member": "8 layers", "note": "A film that we count as having left this phase is 0.35 J/m² lower in r²SCAN+rVV10. Its faces have over 11 μC/cm² of uncancelled charge. Any faces with which it leaves its phase are passed over, so its faces needn't be those that it has at other thicknesses.", "r²SCAN+rVV10": 39.0}, {"member": "10 layers", "note": "A film that we count as having left this phase is 0.47 J/m² lower in r²SCAN+rVV10. Its faces have over 11 μC/cm² of uncancelled charge. Any faces with which it leaves its phase are passed over, so its faces needn't be those that it has at other thicknesses.", "r²SCAN+rVV10": 63.0}, {"member": "12 layers", "note": "A film that we count as having left this phase is 0.46 J/m² lower in r²SCAN+rVV10. Its faces have over 11 μC/cm² of uncancelled charge. Any faces with which it leaves its phase are passed over, so its faces needn't be those that it has at other thicknesses.", "r²SCAN+rVV10": 63.0}, {"member": "16 layers", "note": "A film that we count as having left this phase is 0.36 J/m² lower in r²SCAN+rVV10. Its faces have over 11 μC/cm² of uncancelled charge. The gap of the film is only 0.18 eV in r²SCAN+rVV10, so electrons may have moved between its faces or into empty states. Its k-mesh is then too coarse, so its energies and the vacuum's step are unsure, and no band edge is given. A triplet of the film was tried, and didn't converge. Any faces with which it leaves its phase are passed over, so its faces needn't be those that it has at other thicknesses.", "r²SCAN+rVV10": 62.0}]}]}